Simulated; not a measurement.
{"formula": "BaAuAs", "space_group": "P6_3/mmc", "property": "Seebeck coefficient against doping and temperature", "of": {"carriers": "electrons"}, "method": {"name": "Boltzmann equation at a constant relaxation time, on HSE06's bands with spin–orbit coupling, as our own script fitted them to its levels and r²SCAN's", "program": "The DFT code and BoltzTraP2 26.3.1", "known_error": "In our tests on five undoped semimetals at 300 K, it had the wrong sign in two, and missed the measured coefficients by 8 to 79 μV/K, while it gave another, Fe₂VAl, a false gap of about 1 eV. In later tests with the DFT code on ScAs and WSi₂, whose bands overlap by over 1 eV, it had the right signs, and missed their small coefficients by up to 7 μV/K. Our only test on a doped crystal whose bands overlap by over 0.1 eV in r²SCAN was Cu₃SbSe₄, which is really a semiconductor, and there it missed measured coefficients by up to 370 μV/K."}, "notes": ["BoltzTraP2 interpolated the bands from 197 k-points that symmetry leaves distinct, and misses further points near the edges by about 8 meV.", "Each mass is that of one parabolic band with as many electrons and the same conductivity or Seebeck coefficient. Those are of the electrons alone, and count the undoped crystal's own among them.", "While one sign of carrier conducts, the coefficient depends on how the relaxation time changes with energy, and not on its length. The second set of values has scattering in proportion to the density of states, which in doped crystals missed measurements by more, nearly always falling short, and sometimes had the wrong sign. Among undoped semimetals it had the measured sign in CoSi, NbP, NbAs, TaAs and ScAs, but on r²SCAN's bands not in Fe₂VAl.", "Doping only moves the Fermi level in the static crystal's bands, which is crude at 10²¹ per cm³. Phonon drag and polarons are left out, and whether the crystal can be so doped or so heated isn't calculated."], "caution": "Some of these results are doubtful; see the notes after them.", "values": {"seebeck_coefficient_microvolt_per_K": null}, "structure": {"cell": {"a": 4.553, "c": 9.032}, "sites": [["Ba", "2a", 0, 0, 0], ["Au", "2c", "1/3", "2/3", 0.25], ["As", "2d", "1/3", "2/3", 0.75]], "relaxed_in": "r²SCAN+rVV10", "starting_structure": "a calculated one from the Materials Project"}, "ground_state": {"method": "r²SCAN+rVV10", "program": "dft", "energy_above_hull_meV_per_atom": 0, "magnetic_order": "none"}, "notes_on_the_results": {"notes": ["The fit to HSE06's levels misses by more than our check allows. So the figures are only a guide, and aren't counted as this crystal's values.", "The bands are r²SCAN's, corrected by a fit to HSE06's own levels at 72 k-points. Near the edges the fit misses a point that is left out of it by about 50 meV, on average.", "The bands have an overlap of 0.18 eV, against an overlap of 0.25 eV in r²SCAN with spin–orbit coupling. A narrow gap or an overlap can change much with the method, and these results with it.", "Within 0.3 eV of their bottom, the conduction bands have minima at A (one valley, shared by 2 bands). Near the valence band's top the fit misses one of HSE06's own levels by 162 meV. Near the conduction band's bottom the fit misses one of HSE06's own levels by 119 meV, so a valley there may be only the fit's, and the electrons' masses and coefficients may be well off. Valleys with a barrier of under 15 meV between them count as one.", "If the real crystal has a gap, even HSE06 may leave it too narrow or closed, since the structure was relaxed without one, which can move the bonds that set it.", "The undoped crystal's own electrons and holes change the coefficient by 10 μV/K or more up to 10¹⁹ per cm³ at 300 K, up to 10¹⁹ at 600 K and up to 10²⁰ at 900 K, and the second set's often at heavier doping and lower temperature too. Those values hang on the overlap, and on giving electrons and holes the same relaxation time.", "The undoped values hang on the overlap, and the coefficient above all on the assumption that electrons and holes have the same relaxation time.", "The values without an axis are for grains of all orientations side by side. It can conduct under 5% as well along c as it does at best, so the coefficient there is of little use, and a few carriers of the other sign can set it.", "The highest power factor is sought among the dopings of 10¹⁷ to 10²¹ per cm³ that give the coefficient the carriers' own sign, and leave the Fermi level within 0.5 eV of the overlap. At 900 K it is still rising at one of those limits. At 300, 600 and 900 K its coefficient is under 100 μV/K in size, so the carriers' own conduction of heat would leave a poor thermoelectric."]}, "run_times": {"this_property": ["r²SCAN single point, 3 runs (6 atoms): from 5 s (75 k-points) to 11 s (726 k-points) on 4 vCPUs (AMD EPYC), summing to 23 s.", "r²SCAN single point with band energies, 3 runs (6 atoms, 405 k-points): from 10 s (bands at 18 k-points) to 23 s (bands at 147 k-points) on 4 vCPUs (AMD EPYC), summing to 44 s.", "r²SCAN single point with band energies (6 atoms, 405 k-points, bands at 373 k-points): 9 s on 16 vCPUs (AMD EPYC).", "r²SCAN+SOC single point with band energies, 5 runs (6 atoms, 405 k-points): from 12 s (bands at 8 k-points) to 28 s (bands at 149 k-points) on 16 vCPUs (AMD EPYC), summing to 98 s.", "Gaussian-process model of a hybrid's correction to the bands, 5 runs: 1 to 2 s each on 4 vCPUs (Intel Xeon), summing to 6 s.", "HSE06+SOC single point with band energies, 4 runs (6 atoms, 32 k-points, light settings): from 5.0 min (bands at 15 k-points) to 6.9 min (bands at 19 k-points) on 16 vCPUs (AMD EPYC), summing to 22 min.", "BoltzTraP2, band interpolation and Boltzmann transport (6 atoms, 6 bands, 197 irreducible k-points): 11 s on 4 vCPUs (Intel Xeon).", "BoltzTraP2, band interpolation and search for valleys (6 atoms, 6 bands, 197 irreducible k-points): 9 s on 4 vCPUs (Intel Xeon).", "Together these used 6.5 vCPU-hours."]}}